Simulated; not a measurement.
{"formula": "Tl2BaTcBr8", "space_group": "P2/m", "property": "band gap", "method": {"name": "HSE06, without phonons or spin–orbit coupling", "program": "dft", "known_error": "In our one test on a magnet of a 4d or 5d metal HSE06's gap was about 2 eV wider than the measured one, and in 44 magnetic insulators of 3d metals it missed by 0.7 eV on average."}, "notes": ["Whether the gap is direct is judged in the zone of the magnetic cell, which is twice as large as the crystal's primitive cell and folds its bands.", "Spin–orbit coupling, which is left out, may change this gap.", "The remaining notes are on the crystal's structure and ground state.", "r²SCAN+rVV10 can choose the wrong magnetic order, or give one to a crystal that really has none."], "structure": {"cell": {"a": 6.113, "b": 9.175, "c": 8.079, "beta": 113.28}, "sites": [["Tl", "2i", 0, 0.257, 0], ["Ba", "1c", 0, 0, 0.5], ["Tc", "1f", 0, 0.5, 0.5], ["Br", "2m", 0.3008, 0, 0.2483], ["Br", "2n", 0.2393, 0.5, 0.3145], ["Br", "4o", 0.2634, 0.3035, 0.7056]], "relaxed_in": "r²SCAN+rVV10", "starting_structure": "a calculated one from the Alexandria database"}, "values": {"band_gap_eV": 1.79, "gap_type": "indirect", "least_direct_gap_eV": 1.92, "band_gap_with_spin_orbit_eV": null}, "ground_state": {"method": "r²SCAN+rVV10", "program": "dft", "energy_above_hull_meV_per_atom": 116, "band_gap_eV": 1.09, "band_gap_with_spin_orbit_eV": 1.06, "magnetic_order": "antiferromagnetic"}, "notes_on_the_results": {"notes": ["HSE06 with spin–orbit coupling isn't set up here for magnets. The change that the coupling makes in r²SCAN+rVV10 would leave a gap of 1.77 eV, but what it does to this partly filled shell there needn't hold in HSE06."]}, "run_times": {"this_property": ["HSE06 single point with band energies (24 atoms, 12 k-points, bands at 3 k-points, spin-polarised): 35 s on 32 vCPUs (AMD EPYC)."]}}